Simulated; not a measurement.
{"title": "On GaN(0001), with three Cl for every four top Ga atoms, Hhfac hands one hfac to one Ga atom, and leaves with one of the surface's halogen atoms", "sort": "barrier of a ligand exchange", "process": "A model of a step in thermal atomic layer etching. Materials and reagents are varied systematically, so this pair needn't be a known or workable etch.", "equation": "Cl* + Hhfac → hfac* + HCl", "notation": "A star marks what is bound to the surface. Each gas is the one written molecule, though some would condense or form dimers, as those of Al and Ga do strongly. hfac is hexafluoroacetylacetonate.", "surface": "GaN(0001), with three Cl for every four top Ga atoms. The reacting atom is one of the top Ga atoms, chosen for its bonds to Cl. It starts with 3 N and 2 Cl as neighbours, of which no Cl is terminal. Only paths that hand the ligand to that atom were searched.", "series": [{"series": "On chlorides, heavier halides and chlorinated surfaces, Hhfac hands one hfac to a metal atom, and leaves with one of the surface's halogen atoms", "what_changes": "the surface", "here": "GaN(0001), with three Cl for every four top Ga atoms"}, {"series": "On GaN(0001), with three Cl for every four top Ga atoms, HL hands one L to one Ga atom, and leaves with one of the surface's halogen atoms", "what_changes": "the ligand L", "here": "hfac"}], "method": {"slab": "The slab was cut from the bulk crystal, with 4 bilayers, and H on three in four of the back's N atoms, which fills its bands. The lowest 2 bilayers and those H are held. For this record DFT relaxed all but the 57 held atoms of the slab's 114 (Ga₄₈N₄₈H₉Cl₉), in a periodic cell of 11.01 by 11.01 Å at 120° (1.05 nm²) that is 30 Å high.", "dft": "Plane-wave PAW DFT, with a cutoff of 570 eV (around which the plane waves fade out), a 2×2 mesh of k-points shifted from Γ by 0.5 and 0.5 of a step, Gaussian smearing of 0.02 eV and a dipole correction. Each gas is one molecule in a box, at the same cutoff. Structures were converged on r²SCAN+rVV10's own forces, to 0.03 eV/Å unless a doubt says otherwise, by our optimiser, in which a learned potential only chooses the next point. Each energy is then a single point with a search for lower electronic states, magnetic ones included. The values in HSE06-D3(BJ), rev-vdW-DF2, RPBE and ωB97M-V are such single points on r²SCAN+rVV10's structures, and not those methods' own minima or saddles. RPBE has no dispersion term, so can put a state that dispersion binds, as it does a large adsorbed molecule, far too high.", "search": "Paths were searched with the potential PET-MAD (PET-MAD-S 1.6, learned from r²SCAN without spin), with D3(BJ) added. From 32 choices of reacting atoms it relaxed 253 poses with the bonds half made, tried to climb from 35 of them to saddles, and drove the bonds from 20 other starts, and found 13 paths, repeats included. The choices were of these sorts: H goes to a terminal Cl that isn't bonded to that Ga atom; H goes to a bridging Cl of the same Ga atom; H goes to a bridging Cl that isn't bonded to that Ga atom. 5 of the lowest paths were then tried in DFT. The record gives one that runs downhill from the gas if there is one, and otherwise the lowest, preferring those without side reactions. Each saddle has a negative curvature in DFT, and was followed down on both sides. A lower path, or another reaction altogether, may exist. Any barrier between the gas and the path's start wasn't searched for in DFT. Where a path's products lie above its saddle, it was ranked mostly by their energy in the potential. The potential also searched for deeper bound states, from about 30 starts in which the ligand had already passed. By the potential, none was deep enough for its rise to the products to exceed the path's largest.", "zero_point_terms": "They are harmonic, from the vibrations of 12 atoms at and around the reacting bonds, with all the others held. None is given for a value whose free molecule isn't wholly among those atoms.", "warnings": "The optimiser's points go through the program's interface for dynamics, which can warn of a trajectory's energy whenever the search jumps to an unrelated structure. A real change of electronic state at a given structure shows against its single point, and is then listed as a doubt."}, "known_errors": ["This sort missed our check against the temperatures at which chlorosilanes begin to exchange Cl for F on fluoride powders, which tests only an order. Over 14 cases, the path's highest point over the free reagent in r²SCAN+rVV10 put 16 of 22 like pairs (73%) in the measured order, where the mark was 75% and chance gives 50%. No other reagent or sort of surface was tested. Si(CH₃)₄, which doesn't react, lay above SiCl₄ on 5 of the 5 fluorides that have both values, where the mark was 5 of 6. No single step's measured barrier was found.", "A search with twice the effort and another seed led DFT to a highest saddle or a product over 0.1 eV lower in 8 of 28 repeated cases (by up to 1.19 eV), and to another sort of outcome in 3. On bare oxides alone, it found a lower one in 4 of 7. A finer k-mesh changed 14 cases' energies by 0.003 eV on average (0.4% of their mean size), and by at most 0.01.", "Molecules and crystals passed our check of the changes between like cases, against measured or tabulated enthalpies, which include the vibrations that these energies lack. r²SCAN+rVV10's mean errors, with their shares of the enthalpies' mean size, were 0.17 eV (5%) for 19 sublimations of halides, 0.10 eV (9%) for 13 gaseous dimers and adducts, 0.31 eV (33%) for 9 gas reactions that each exchange two to four F for Cl (half of it from InF₃ alone) and 0.33 eV (35%) for 4 reactions that form gaseous acetylacetonates. In the first two groups its values mostly lie above the enthalpies. On r²SCAN+rVV10's structures the four shares were 4, 8, 50 and 52% in HSE06-D3(BJ); 11, 10, 39 and 46% in rev-vdW-DF2; 43, 42, 41 and 53% in RPBE; 4, 5, 35 and 24% in ωB97M-V.", "Energies are electronic ones, extrapolated to no smearing, with no zero-point, thermal or entropy terms and no spin–orbit coupling. They hold for this slab and coverage, and the slab's size wasn't varied for this case."], "doubts": ["The slab is undoped, so the field of the crystal's spontaneous polarisation isn't screened by carriers.", "Some of these results are doubtful; see the notes after them."], "reacting_bonds": {"site_and_mechanism": "H goes to a bridging Cl that isn't bonded to that Ga atom", "bonds_to_form": ["O128–Ga90", "H115–Cl108"], "bonds_to_break": ["H115–O128"]}, "outcome": "One saddle was found on the path.", "values": [{"quantity": "barrier", "definition": "The energy of the saddle less that of the adsorbed complex. The path itself starts 1.00 eV above the latter, and no barrier between those two was calculated.", "eV": {"r²SCAN+rVV10": 1.21, "HSE06-D3(BJ)": 1.39, "rev-vdW-DF2": 1.65, "RPBE": 3.15, "ωB97M-V": 1.09}, "agreement": "The slab's 4 methods with dispersion span 0.56 eV, or 46% of r²SCAN+rVV10's value.", "zero_point_term_to_add_eV": {"r²SCAN+rVV10": -0.08}}, {"quantity": "saddle's energy from the gas", "definition": "The energy of the saddle less that of the reactants apart. It's negative where the saddle lies below the gas's level.", "eV": {"r²SCAN+rVV10": 0.72, "HSE06-D3(BJ)": 0.95, "rev-vdW-DF2": 1.24, "RPBE": 3.43, "ωB97M-V": 0.57}, "agreement": "The slab's 4 methods with dispersion agree on the sign, and span 0.67 eV, or 93% of r²SCAN+rVV10's value. RPBE, without dispersion, has the same sign as r²SCAN+rVV10."}, {"quantity": "reverse barrier, with further reactions", "definition": "The energy of the saddle less that of the path's end. It isn't that of the equation as written, since other bonds have changed too (in the path's end, Cl110–H115 formed, and Cl108–H115 parted).", "eV": {"r²SCAN+rVV10": 0.37, "HSE06-D3(BJ)": 0.35, "rev-vdW-DF2": 0.34, "RPBE": 0.35, "ωB97M-V": 0.22}, "agreement": "The slab's 4 methods with dispersion span 0.15 eV, or 41% of r²SCAN+rVV10's value.", "zero_point_term_to_add_eV": {"r²SCAN+rVV10": 0.03}}, {"quantity": "largest rise", "definition": "Each method's own largest rise from one state to a later one, between the reactants and the products, among the states that it calculated. In r²SCAN+rVV10 it's from the adsorbed complex to the saddle.", "eV": {"r²SCAN+rVV10": 1.21, "HSE06-D3(BJ)": 1.39, "rev-vdW-DF2": 1.65, "RPBE": 3.43, "ωB97M-V": 1.09}, "agreement": "The slab's 4 methods with dispersion span 0.56 eV, or 46% of r²SCAN+rVV10's value.", "zero_point_term_to_add_eV": {"r²SCAN+rVV10": -0.08}}, {"quantity": "adsorption energy", "definition": "The energy of the adsorbed complex less that of the reactants apart. It's negative where the gas binds, before it reacts. Only places near the reacting sites were searched.", "eV": {"r²SCAN+rVV10": -0.5, "HSE06-D3(BJ)": -0.44, "rev-vdW-DF2": -0.4, "RPBE": 0.28, "ωB97M-V": -0.52}, "agreement": "The slab's 4 methods with dispersion agree on the sign, and span 0.12 eV, or 24% of r²SCAN+rVV10's value. RPBE, without dispersion, has the opposite sign to r²SCAN+rVV10."}, {"quantity": "reaction energy", "definition": "The energy of the products apart less that of the reactants apart. It's negative where the step releases energy. The surface after was relaxed from this path's end, and may not be in its lowest form.", "eV": {"r²SCAN+rVV10": 0.4, "HSE06-D3(BJ)": 0.62, "rev-vdW-DF2": 0.75, "RPBE": 2.06, "ωB97M-V": 0.28}, "agreement": "The slab's 4 methods with dispersion agree on the sign, and span 0.47 eV, or 118% of r²SCAN+rVV10's value. RPBE, without dispersion, has the same sign as r²SCAN+rVV10."}, {"quantity": "reaction energy before anything leaves, with further reactions", "definition": "The energy of the path's end less that of the reactants apart. It isn't that of the equation as written, since other bonds have changed too (in the path's end, Cl110–H115 formed, and Cl108–H115 parted).", "eV": {"r²SCAN+rVV10": 0.35, "HSE06-D3(BJ)": 0.6, "rev-vdW-DF2": 0.9, "RPBE": 3.08, "ωB97M-V": 0.36}, "agreement": "The slab's 4 methods with dispersion agree on the sign, and span 0.55 eV, or 157% of r²SCAN+rVV10's value. RPBE, without dispersion, has the same sign as r²SCAN+rVV10."}, {"quantity": "desorption energy of what leaves, with further reactions", "definition": "The energy of the products apart less that of the path's end. It includes the surface's relaxation afterwards, and no barrier to it was searched for. It isn't that of the equation as written, since other bonds have changed too (in the path's end, Cl110–H115 formed, and Cl108–H115 parted).", "eV": {"r²SCAN+rVV10": 0.05, "HSE06-D3(BJ)": 0.02, "rev-vdW-DF2": -0.16, "RPBE": -1.03, "ωB97M-V": -0.08}, "agreement": "The slab's 4 methods with dispersion disagree on the sign, and span 0.21 eV. RPBE, without dispersion, has the opposite sign to r²SCAN+rVV10.", "zero_point_term_to_add_eV": {"r²SCAN+rVV10": -0.05}}, {"quantity": "reaction energy once the surface has settled", "definition": "The same equation's energy, with the surface after in the lowest form that a separate search found for the ligand on that atom. It was relaxed by DFT, at a cutoff of 570 eV throughout, and no path to it was calculated. This record's doubts don't cover that form. In that form, 1 of the surface's own Cl has gone to a new site, and that state's energy includes this, on which the methods can differ much.", "eV": {"r²SCAN+rVV10": 0.23, "rev-vdW-DF2": 0.64, "RPBE": 1.93, "HSE06-D3(BJ)": 0.47, "ωB97M-V": 0.11}, "agreement": "The slab's 4 methods with dispersion agree on the sign, and span 0.53 eV, at least twice the size of r²SCAN+rVV10's value. RPBE, without dispersion, has the same sign as r²SCAN+rVV10."}], "rate_constants": {"about": "log₁₀ of rates in s⁻¹ over one saddle at one site, by harmonic transition-state theory. Each takes its method's energies, and r²SCAN+rVV10's quantum vibrations of the atoms that the zero-point terms cover, with those under 50 cm⁻¹ raised to that. The spread is that of the methods with dispersion. It isn't the whole error, since tunnelling, other paths, anharmonic motion and the other atoms' entropy are left out. None is given where a barrier is too low for the theory, or from a molecule that the method binds by under 3kT. They haven't been checked against measurements, and aren't rates of growth or etching.", "tables": [{"of": "From the adsorbed complex over the saddle. The molecule can desorb instead, so this doesn't rank gases by how readily they react.", "rates": [{"celsius": 150, "log10_per_second": {"r²SCAN+rVV10": -1.5, "HSE06-D3(BJ)": -3.7, "rev-vdW-DF2": -6.7, "RPBE": null, "ωB97M-V": -0.2}, "spread_in_decades": 6.5}, {"celsius": 250, "log10_per_second": {"r²SCAN+rVV10": 1.0, "HSE06-D3(BJ)": -0.7, "rev-vdW-DF2": -3.2, "RPBE": null, "ωB97M-V": 2.2}, "spread_in_decades": 5.4}, {"celsius": 350, "log10_per_second": {"r²SCAN+rVV10": 2.8, "HSE06-D3(BJ)": 1.3, "rev-vdW-DF2": -0.7, "RPBE": null, "ωB97M-V": 3.8}, "spread_in_decades": 4.5}]}]}, "states": {"about": "All of these are r²SCAN+rVV10's, unless a key names another method. An atom's number is its place in the cell, and a bonded neighbour is any atom within about 1.3 times the sum of the covalent radii, which at a saddle can be a mere contact. Energies count from the surface before the step, with any arriving gas far away. An imaginary wavenumber is from DFT's curvature along a direction that the optimiser's model gave, so its size is a lower limit. Stiff vibrations are the harmonic ones above 1300 cm⁻¹, of the atoms around the reacting bonds alone. A slab's gap and edges are those of the whole thin slab at its k-points, surface states and underside included, so they aren't the material's own. Those points omit Γ, so they can overstate even the slab's gap, and serve only to compare states. Where a molecule has no bound empty level, its LUMO is a state of its box. The dipole is the whole cell's, and is positive where its positive end is on top.", "in_order": [{"state": "the surface before the step", "is": "a minimum", "bonded_neighbours_Å": {"Ga90": "N74 1.95, N78 1.97, N81 1.98, Cl111 2.58, Cl107 2.64", "Cl108": "Ga88 2.29, Ga85 2.64"}, "bader_charges_e": {"Ga90": 1.68, "Cl108": -0.6}, "gap_eV": {"r²SCAN+rVV10": 3.03, "HSE06-D3(BJ)": 3.75}, "band_edges_from_the_vacuum_eV": {"r²SCAN+rVV10": {"highest_filled": -7.92, "lowest_empty": -4.89}, "HSE06-D3(BJ)": {"highest_filled": -8.5, "lowest_empty": -4.75}}, "dipole_e_Å": -2.03}, {"state": "the arriving gas", "is": "a molecule of C₅H₂O₂F₆", "lengths_Å": {"H115–O128": 1.01}, "stiff_vibrations_per_cm": [1419, 1541, 2887], "bonded_neighbours_Å": {"H115": "O128 1.01", "O128": "H115 1.01, C123 1.31"}, "bader_charges_e": {"H115": 0.65, "O128": -1.16}, "homo_lumo_gap_eV": {"r²SCAN+rVV10": 3.76, "HSE06-D3(BJ)": 4.67}}, {"state": "the adsorbed complex", "is": "a minimum off the path, the lowest that was found with the gas whole, which may lie at another site", "energy_eV": -0.5, "lengths_Å": {"H115–O128": 1.02, "C117–Cl110": 3.13, "F127–Cl111": 3.25}, "stiff_vibrations_per_cm": [1412, 1544, 2799], "bonded_neighbours_Å": {"Cl110": "Ga91 2.17", "Cl111": "Ga93 2.31, Ga90 2.56", "H115": "O128 1.02", "C117": "O116 1.24, C122 1.43, C118 1.54", "F127": "C124 1.34", "O128": "H115 1.02, C123 1.31"}, "bader_charges_e": {"Cl110": -0.62, "Cl111": -0.58, "H115": 0.65, "C117": 0.98, "F127": -0.67, "O128": -1.17, "sum over the atoms from the gas": -0.02}, "gap_eV": {"r²SCAN+rVV10": 2.59, "HSE06-D3(BJ)": 3.27}, "dipole_e_Å": -2.05}, {"state": "the path's start", "is": "a minimum", "energy_eV": 0.5, "lengths_Å": {"O128–Ga90": 2.41, "H115–Cl108": 1.89, "H115–O128": 1.03}, "other_bonds_since_the_reactants": "Ga86–Cl111 and Ga93–O116 formed, and Ga85–Cl108, Ga86–Cl106, Ga90–Cl107, Ga90–Cl111, Ga92–Cl109, Ga92–Cl114 and Ga93–Cl111 parted"}, {"state": "the saddle", "is": "a saddle", "energy_eV": 0.72, "lengths_Å": {"O128–Ga90": 1.99, "H115–Cl108": 1.32, "H115–O128": 1.98}, "angles_deg": {"H115–O128–Ga90": 99, "O128–H115–Cl108": 151}, "imaginary_wavenumber_per_cm": 349, "stiff_vibrations_per_cm": [1465, 2505], "bonded_neighbours_Å": {"Ga90": "N81 1.94, N74 1.94, N78 1.96, O128 1.99", "Cl108": "H115 1.32, Ga88 2.33", "H115": "Cl108 1.32", "O128": "C123 1.28, Ga90 1.99"}, "bader_charges_e": {"Ga90": 1.75, "Cl108": -0.29, "H115": 0.39, "O128": -1.24}, "gap_eV": {"r²SCAN+rVV10": 1.75, "HSE06-D3(BJ)": 2.49}, "dipole_e_Å": -2.09, "other_bonds_since_the_reactants": "Ga86–Cl111 and Ga93–O116 formed, and Ga85–Cl108, Ga86–Cl106, Ga90–Cl107, Ga90–Cl111, Ga92–Cl109, Ga92–Cl114 and Ga93–Cl111 parted"}, {"state": "the path's end", "is": "a minimum", "energy_eV": 0.35, "lengths_Å": {"O128–Ga90": 1.94, "H115–Cl108": 1.56, "H115–O128": 2.82}, "stiff_vibrations_per_cm": [1501], "bonded_neighbours_Å": {"Ga90": "N74 1.94, N81 1.94, N78 1.97, O128 1.94", "Cl108": "H115 1.56, Ga88 2.23", "H115": "Cl110 1.52, Cl108 1.56", "O128": "C123 1.27, Ga90 1.94"}, "bader_charges_e": {"Ga90": 1.77, "Cl108": -0.46, "H115": 0.41, "O128": -1.25}, "gap_eV": {"r²SCAN+rVV10": 1.78, "HSE06-D3(BJ)": 2.52}, "dipole_e_Å": -2.12, "other_bonds_since_the_reactants": "Ga86–Cl111, Ga93–O116 and Cl110–H115 formed, and Ga85–Cl108, Ga86–Cl106, Ga90–Cl107, Ga90–Cl111, Ga92–Cl109, Ga92–Cl114 and Ga93–Cl111 parted"}, {"state": "the surface after the step", "is": "a minimum", "lengths_Å": {"O128–Ga90": 1.93}, "stiff_vibrations_per_cm": [1569], "bonded_neighbours_Å": {"Ga90": "O128 1.93, N74 1.95, N78 1.95, N81 1.96", "O128": "C123 1.26, Ga90 1.93"}, "bader_charges_e": {"Ga90": 1.79, "O128": -1.28}, "gap_eV": {"r²SCAN+rVV10": 2.34, "HSE06-D3(BJ)": 3.07}, "band_edges_from_the_vacuum_eV": {"r²SCAN+rVV10": {"highest_filled": -7.25, "lowest_empty": -4.91}, "HSE06-D3(BJ)": {"highest_filled": -7.85, "lowest_empty": -4.78}}, "dipole_e_Å": -2.05, "other_bonds_since_the_reactants": "Ga86–Cl111, Ga88–Cl106, Ga93–O116 and Ga96–Cl106 formed, and Ga86–Cl106, Ga90–Cl111, Ga92–Cl109 and Ga93–Cl111 parted"}, {"state": "the leaving gas", "is": "a molecule of HCl", "lengths_Å": {"H115–Cl108": 1.28}, "stiff_vibrations_per_cm": [2970], "bonded_neighbours_Å": {"Cl108": "H115 1.28", "H115": "Cl108 1.28"}, "bader_charges_e": {"Cl108": -0.29, "H115": 0.29}, "homo_lumo_gap_eV": {"r²SCAN+rVV10": 7.77, "HSE06-D3(BJ)": 8.29}}]}, "structures": {"about": "Positions in Å of the reacting groups and the atoms that hold them, with the vacuum along +z. The minima and saddles are r²SCAN+rVV10's. The slab is periodic in its plane, so two bonded atoms may be printed a cell apart.", "the path's start": "N74 3.66 0.00 14.75; N78 3.68 3.17 14.77; N81 6.43 1.58 14.76; Ga88 1.82 3.18 15.39; Ga90 4.60 1.57 15.27; Ga93 7.32 -0.02 15.34; Cl108 1.93 3.15 17.57; Cl110 4.58 4.89 17.54; H115 3.58 2.22 17.71; O116 7.24 0.08 17.25; C117 7.11 0.16 18.47; C118 8.19 -0.45 19.41; F119 9.20 -1.03 18.78; F120 8.68 0.52 20.20; F121 7.60 -1.36 20.20; C122 6.07 0.76 19.22; C123 4.93 1.42 18.87; C124 4.05 1.92 20.03; F125 4.58 1.63 21.22; F126 3.91 3.25 19.96; F127 2.84 1.37 19.97; O128 4.46 1.70 17.67; H129 6.20 0.68 20.29", "the saddle": "N74 3.68 0.02 14.76; N78 3.68 3.14 14.80; N81 6.41 1.59 14.77; Ga88 1.82 3.18 15.30; Ga90 4.61 1.55 15.48; Ga93 7.31 -0.01 15.32; Cl108 1.78 3.24 17.63; Cl110 4.58 4.80 17.54; H115 3.06 2.95 17.69; O116 7.48 -0.04 17.18; C117 7.23 0.09 18.40; C118 8.28 -0.50 19.39; F119 9.30 -1.09 18.80; F120 8.74 0.48 20.18; F121 7.67 -1.41 20.18; C122 6.16 0.69 19.05; C123 5.03 1.37 18.62; C124 4.15 1.83 19.83; F125 4.77 1.72 21.00; F126 3.80 3.12 19.70; F127 3.03 1.11 19.89; O128 4.56 1.67 17.47; H129 6.25 0.63 20.12", "the path's end": "N74 3.68 0.02 14.76; N78 3.69 3.15 14.80; N81 6.41 1.59 14.76; Ga88 1.82 3.17 15.35; Ga90 4.61 1.55 15.48; Ga93 7.31 -0.01 15.33; Cl108 1.87 3.19 17.58; Cl110 4.53 4.75 17.57; H115 3.21 4.01 17.62; O116 7.50 -0.07 17.17; C117 7.26 0.06 18.40; C118 8.32 -0.53 19.37; F119 9.35 -1.09 18.76; F120 8.79 0.45 20.17; F121 7.74 -1.44 20.16; C122 6.19 0.65 19.05; C123 5.05 1.29 18.59; C124 4.13 1.78 19.77; F125 4.64 1.48 20.97; F126 3.99 3.11 19.74; F127 2.93 1.23 19.71; O128 4.62 1.57 17.43; H129 6.27 0.59 20.12"}, "notes_on_the_results": {"doubts": ["The path's start lies 1.00 eV above the adsorbed complex. No path up to it was converged, so a higher saddle may lie there.", "What leaves is still bonded at the path's end (Ga88–Cl108), yet its leaving costs little or nothing. The surface's rearrangement afterwards probably hides that cost, so the desorption energy and the largest rise may be far too low.", "By the path's end, Cl110–H115 formed, and Cl108–H115 parted too. The equation doesn't show that, and the energies include it.", "At the path's start Cl111 has already moved 2.3 Å, and bonded to a new metal atom. That move's saddle wasn't sought, and may be the higher one.", "DFT also converged a saddle 0.53 eV lower, on a proposed path that it didn't follow. That may belong to only a part of the step or lead to a poorer product, or the barrier may be that much lower."]}, "run_times": ["search for a molecule's low forms with the learned potential OrbMol-v2, 2 runs (2 to 15 atoms): 9 to 82 s each on 8 vCPUs (AMD EPYC).", "search for the step's paths with the learned potential PET-MAD and D3(BJ) (129 atoms): 6,769 s on 16 vCPUs (AMD EPYC).", "r²SCAN+rVV10 relaxation, with the learned potential PET-MAD choosing the steps, 10 runs (114 to 129 atoms): 79 to 681 s each on 16 vCPUs (AMD EPYC, Intel Xeon).", "r²SCAN+rVV10 single point, with a search for lower electronic states, 13 runs (114 to 129 atoms): 137 to 658 s each on 16 vCPUs (AMD EPYC, Intel Xeon, Intel Xeon 6975P-C).", "r²SCAN+rVV10 relaxation of a molecule in the DFT code, with the learned potential PET-MAD choosing the steps, 3 runs (2 to 15 atoms): 12 to 44 s each on 8 vCPUs (AMD EPYC, Intel Xeon 6975P-C).", "r²SCAN+rVV10 single point of a molecule in the DFT code, with a search for lower electronic states, 4 runs (2 to 15 atoms): 19 to 38 s each on 8 vCPUs (AMD EPYC, Intel Xeon 6975P-C).", "r²SCAN+rVV10 search for saddles and their ends in the DFT code, with the learned potential PET-MAD choosing the steps (129 atoms): 1,983 s on 16 vCPUs (Intel Xeon).", "rev-vdW-DF2 single point of a molecule in the DFT code, with a search for lower electronic states, 3 runs (2 to 15 atoms): 13 to 22 s each on 8 vCPUs (AMD EPYC).", "RPBE single point of a molecule in the DFT code, with a search for lower electronic states, 3 runs (2 to 15 atoms): 6 to 12 s each on 8 vCPUs (AMD EPYC).", "HSE06-D3(BJ) single point of a molecule in the DFT code, with a search for lower electronic states, 2 runs (15 atoms): 17 to 19 s each on one H200.", "ωB97M-V single point of a molecule in the DFT code, with a search for lower electronic states, 2 runs (15 atoms): 18 to 22 s each on one H200.", "HSE06-D3(BJ) single point of a molecule in the DFT code, with a search for lower electronic states, 2 runs (2 atoms): 16 to 17 s each on 8 vCPUs (AMD EPYC).", "ωB97M-V single point of a molecule in the DFT code, with a search for lower electronic states, 2 runs (2 atoms): 60 to 66 s each on 8 vCPUs (AMD EPYC, Intel Xeon).", "rev-vdW-DF2 single point, with a search for lower electronic states, 3 runs (114 to 127 atoms): 93 to 173 s each on 16 vCPUs (AMD EPYC, Intel Xeon).", "RPBE single point, with a search for lower electronic states, 3 runs (114 to 127 atoms): 78 to 130 s each on 16 vCPUs (AMD EPYC).", "HSE06-D3(BJ) single point, with a search for lower electronic states, 3 runs (114 to 127 atoms): 27 to 32 s each on one H100.", "ωB97M-V single point, with a search for lower electronic states, 3 runs (114 to 127 atoms): 72 to 77 s each on one H100.", "rev-vdW-DF2 single points on 4 structures in the DFT code, with a search for lower electronic states (129 atoms): 1,159 s on 16 vCPUs (Intel Xeon).", "RPBE single points on 4 structures in the DFT code, with a search for lower electronic states (129 atoms): 478 s on 16 vCPUs (AMD EPYC).", "HSE06-D3(BJ) single points on 4 structures in the DFT code, with a search for lower electronic states (129 atoms): 125 s on one H100.", "ωB97M-V single points on 4 structures in the DFT code, with a search for lower electronic states (129 atoms): 287 s on one H100.", "r²SCAN+rVV10 force constants by finite differences in the DFT code, 5 runs (114 to 129 atoms): 1,017 to 2,346 s each on 16 vCPUs (AMD EPYC, AMD EPYC 9755, Intel Xeon).", "r²SCAN+rVV10 force constants by finite differences in the DFT code, 2 runs (2 to 15 atoms): 21 to 98 s each on 8 vCPUs (AMD EPYC).", "search for bound states with the learned potential PET-MAD and D3(BJ) (129 atoms): 385 s on 16 vCPUs (Intel Xeon).", "search for low forms with the learned potential PET-MAD and D3(BJ) (127 atoms): 1,699 s on 16 vCPUs (AMD EPYC).", "r²SCAN+rVV10 relaxation of a molecule in the DFT code, with the learned potential OrbMol-v2 choosing the steps, 2 runs (2 to 15 atoms): 13 to 27 s each on 16 vCPUs (AMD EPYC).", "r²SCAN+rVV10 single point of a molecule in the DFT code, with a search for lower electronic states (15 atoms): 29 s on 16 vCPUs (AMD EPYC).", "rev-vdW-DF2 single point of a molecule in the DFT code, with a search for lower electronic states (15 atoms): 20 s on 16 vCPUs (AMD EPYC).", "RPBE single point of a molecule in the DFT code, with a search for lower electronic states (15 atoms): 13 s on 16 vCPUs (AMD EPYC)."]}